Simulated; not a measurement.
{"formula": "TaV2Ga", "space_group": "P4/mmm", "property": "altermagnetism and spin splitting", "method": {"name": "r²SCAN", "program": "dft", "known_error": "Its classing of a given order agreed with a second analysis for all 137 antiferromagnets in our tests, so it is as sure as the calculated order and structure."}, "notes": ["The values leave out spin–orbit coupling.", "The remaining notes are on the crystal's structure and ground state.", "r²SCAN can give a metal moments that are too large, or that the real one lacks, and can choose the wrong order.", "r²SCAN's large moments on V made several metals' volumes over 5% too large in our tests."], "structure": {"cell": {"a": 3.208, "c": 5.915}, "sites": [["Ta", "1a", 0, 0, 0], ["V", "2h", 0.5, 0.5, 0.2529], ["Ga", "1b", 0, 0, 0.5]], "relaxed_in": "r²SCAN", "starting_structure": "a calculated one from the Alexandria database"}, "values": {"is_altermagnet": false, "largest_spin_moment_within_a_sphere_μB": 1.59}, "ground_state": {"method": "r²SCAN", "program": "dft", "energy_above_hull_meV_per_atom": 59, "magnetic_order": "antiferromagnetic"}, "notes_on_the_results": {"notes": ["In the calculated order, spins are opposed in all of the V–V pairs at 2.92 Å and in all at 2.99 Å. The real crystal's pattern can be another.", "It isn't an altermagnet, since a translation takes one spin's atoms to the other's, which makes the two spins' bands the same at every k-point. None of the orders that were searched is one."]}}